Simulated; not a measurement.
{"stack": "orthorhombic HfO₂(100) on amorphous Al₂O₃", "model": "The clean cell has 285 atoms and is 11.3 × 11.3 Å in the plane. It repeats 13 Å of orthorhombic HfO₂ and 11 Å of amorphous Al₂O₃, with no vacuum. The periodic stack has 13 Å of orthorhombic HfO₂(100), at its own lattice, and 11 Å of amorphous Al₂O₃, with two abrupt interfaces and no hydrogen. The crystal's longest axis is normal to the interfaces, so it is polarised along them, and not across them. The glass was melted and quenched between the crystal's faces, with springs to keep the crystal whole, on the learned potential NEP89, and then annealed on the learned potential PET-MAD, while a restraint kept the layers from polarising along the normal. This one was chosen from 8 that r²SCAN relaxed, by their energies, gaps, built-in fields and odd coordinations. r²SCAN aged it by keeping whichever of 280 local disturbances lowered it, and relaxed its atoms and its period. It is one model of many possible local structures.", "method": "Plane-wave PAW DFT, with waves that fade out about a cutoff of 510 eV and end at 561, the one k-point (¼, ¼, ¼) and 0.01 eV of Gaussian smearing. The meta-GGA r²SCAN and the screened hybrid HSE06 each relaxed all the atoms, at a fixed lattice. A layer's band edges are calculated apart, in the same functional on a k-mesh, and lined up by the potential at its inner atoms. They are the bulk material's, and lack a thin layer's confinement, though a monolayer's are those of the lone sheet. A crystal's have r²SCAN's shift from spin–orbit coupling, which nothing else has, and a glass's lie in the tails of its bands. The edges of orthorhombic HfO₂ are its own crystal's, with the stack's lattice, over the whole zone and with r²SCAN's shift from spin–orbit coupling. The edges of amorphous Al₂O₃ are the mean highest filled and lowest empty levels of 6 bulk cells of about 110 atoms. They lie in its bands' tails, lack spin–orbit coupling, and in HSE06 scatter by 0.16 and 0.10 eV. Learned potentials quenched those cells, which were picked from more for a low energy and a wide gap, and DFT relaxed them.", "known_errors": "Against 36 measured valence offsets at insulators, HSE06 was 0.73 eV off on average (36% of their size), mostly too low. That missed our marks, but beat predicting no change between like cases. Against 21 measured barriers for electrons, counted from either edge of the channel, HSE06 was 0.62 eV off on average (19% of their size). That missed our marks, but beat predicting no change between like cases. Laboratories differ by over 1 eV on several of these pairs, and many samples have an interlayer that these stacks lack. This stack's HSE06 barrier for electrons from orthorhombic HfO₂ into amorphous Al₂O₃, as a mean over its interfaces, is 0.45 eV (164%) under the difference of their measured barriers on Si, and has the opposite sign, so which side's band edge is the higher is probably wrong here. So small an interface with a glass has a dipole of its own: over the unstrained models of SiO₂ on Si(001), HSE06's barrier for holes runs from 3.4 to 4.1 eV, a range of 18%. G₀W₀'s edges aren't shown to be better than the hybrids'. It has no vertex terms or vibrations, its gap of Si is 1.41 eV, or 26% over the 1.12 measured at room temperature, and a start from r²SCAN made seven crystals' gaps 6 to 15% narrower.", "band_offsets": [{"at": "interface 1, orthorhombic HfO₂(100) under amorphous Al₂O₃", "from": "orthorhombic HfO₂", "into": "amorphous Al₂O₃", "barrier for holes, eV": {"HSE06": -0.34, "HISS": -0.34, "TASK": -0.44, "r²SCAN": -0.4}, "barrier for electrons, eV": {"HSE06": -0.25, "HISS": -0.07, "TASK": 0.75, "r²SCAN": -0.11}}, {"at": "interface 2, orthorhombic HfO₂(100) over amorphous Al₂O₃", "from": "orthorhombic HfO₂", "into": "amorphous Al₂O₃", "barrier for holes, eV": {"HSE06": -0.49, "HISS": -0.49, "TASK": -0.59, "r²SCAN": -0.54}, "barrier for electrons, eV": {"HSE06": -0.1, "HISS": 0.09, "TASK": 0.9, "r²SCAN": 0.03}}], "layers": [{"material": "orthorhombic HfO₂", "heights_angstrom": [0.0, 13.1], "bulk_gap_eV": {"HSE06": 6.03, "HISS": 6.91, "TASK": 5.81, "r²SCAN": 4.89}, "the edges' shifts by G₀W₀ from HSE06, in the bulk crystal, eV": {"valence": -0.82, "conduction": 0.05}, "HSE06's slope of an electron's energy along z, eV/nm, by a fit that is drawn towards zero where the sites scatter": -0.12}, {"material": "amorphous Al₂O₃", "heights_angstrom": [13.1, 24.4], "bulk_gap_eV": {"HSE06": 5.44, "HISS": 6.51, "TASK": 6.12, "r²SCAN": 4.37}, "HSE06's slope of an electron's energy along z, eV/nm, by a fit that is drawn towards zero where the sites scatter": 0.27}], "this_cell's_own_gap_at_its_k_point_eV": {"HSE06": 5.85, "HISS": 6.71, "TASK": 5.56, "r²SCAN": 4.66}, "structure_in_HSE06": {"lattice_angstrom": [[11.261, 0.0, 0.0], [0.051, 11.299, 0.0], [0.0, 0.0, 24.403]], "symbols": ["Hf", "Hf", "Hf", "Hf", "Hf", "Hf", "Hf", "Hf", "Hf", "Hf", "Hf", "Hf", "Hf", "Hf", "Hf", "Hf", "Hf", "Hf", "Hf", "Hf", "Hf", "Hf", "Hf", "Hf", "Hf", "Hf", "Hf", "Hf", "Hf", "Hf", "Hf", "Hf", "Hf", "Hf", "Hf", "Hf", "Hf", "Hf", "Hf", "Hf", "Hf", "Hf", "Hf", "Hf", "Hf", "Hf", "Hf", "Hf", "Hf", "Hf", "O", "O", "O", "O", "O", "O", "O", "O", "O", "O", "O", "O", "O", "O", "O", "O", "O", "O", "O", "O", "O", "O", "O", "O", "O", "O", "O", "O", "O", "O", "O", "O", "O", "O", "O", "O", "O", "O", "O", "O", "O", "O", "O", "O", "O", "O", "O", "O", "O", "O", "O", "O", "O", "O", "O", "O", "O", "O", "O", "O", "O", "O", "O", "O", "O", "O", "O", "O", "O", "O", "O", "O", "O", "O", "O", "O", "O", "O", "O", "O", "O", "O", "O", "O", "O", "O", "O", "O", "O", "O", "O", "O", "O", "O", "O", "O", "O", "O", "O", "O", "Al", "Al", "Al", "Al", "Al", "Al", "Al", "Al", "Al", "Al", "Al", "Al", "Al", "Al", "Al", "Al", "Al", "Al", "Al", "Al", "Al", "Al", "Al", "Al", "Al", "Al", "Al", "Al", "Al", "Al", "Al", "Al", "Al", "Al", "Al", "Al", "Al", "Al", "Al", "Al", "Al", "Al", "Al", "Al", "Al", "Al", "Al", "Al", "Al", "Al", "Al", "Al", "Al", "Al", "O", "O", "O", "O", "O", "O", "O", "O", "O", "O", "O", "O", "O", "O", "O", "O", "O", "O", "O", "O", "O", "O", "O", "O", "O", "O", "O", "O", "O", "O", "O", "O", "O", "O", "O", "O", "O", "O", "O", "O", "O", "O", "O", "O", "O", "O", "O", "O", "O", "O", "O", "O", "O", "O", "O", "O", "O", "O", "O", "O", "O", "O", "O", "O", "O", "O", "O", "O", "O", "O", "O", "O", "O", "O", "O", "O", "O", "O", "O", "O", "O"], "positions_angstrom": [[8.83, 4.24, 1.14], [6.4, 11.06, 0.94], [4.13, 6.37, 1.05], [1.9, 1.66, 1.12], [11.06, 8.33, 1.21], [9.84, 0.62, 1.55], [7.53, 7.2, 1.5], [5.52, 3.03, 1.46], [3.24, 9.7, 1.46], [1.07, 5.07, 1.41], [8.78, 9.62, 3.68], [6.58, 5.11, 3.84], [4.34, 0.63, 3.71], [2.12, 7.4, 3.77], [11.11, 2.88, 3.76], [9.85, 6.34, 4.07], [7.54, 1.83, 4.07], [5.32, 8.61, 4.08], [3.07, 4.07, 4.1], [0.82, 10.85, 4.09], [8.71, 4.07, 6.39], [6.49, 10.86, 6.37], [4.21, 6.34, 6.39], [1.94, 1.78, 6.38], [10.97, 8.6, 6.38], [9.94, 0.61, 6.71], [7.73, 7.39, 6.7], [5.47, 2.86, 6.73], [3.25, 9.65, 6.73], [0.96, 5.12, 6.71], [8.83, 9.67, 9.05], [6.61, 5.13, 8.99], [4.38, 0.57, 9.02], [2.12, 7.35, 8.98], [11.07, 2.84, 9.02], [9.85, 6.36, 9.34], [7.58, 1.83, 9.4], [5.37, 8.54, 9.38], [3.09, 3.99, 9.35], [0.83, 10.76, 9.28], [8.59, 4.14, 11.62], [6.49, 10.81, 11.67], [4.08, 6.26, 11.6], [1.87, 1.56, 11.49], [11.01, 8.71, 11.62], [9.97, 0.61, 12.14], [7.84, 7.38, 11.94], [5.32, 2.73, 12.18], [3.38, 9.51, 12.09], [0.8, 5.03, 11.88], [1.53, 8.54, 7.29], [11.07, 6.55, 5.82], [6.59, 8.82, 5.81], [8.8, 2.02, 5.83], [3.77, 1.7, 7.29], [4.32, 4.28, 5.84], [8.28, 10.77, 7.3], [10.53, 3.96, 7.3], [2.08, 11.05, 5.84], [6.05, 6.23, 7.25], [5.78, 1.29, 5.34], [8.07, 5.81, 5.36], [2.73, 5.64, 7.7], [1.31, 3.54, 5.38], [10.34, 10.33, 5.41], [0.47, 1.11, 7.72], [3.55, 8.09, 5.36], [9.5, 7.92, 7.74], [7.24, 3.4, 7.75], [5.05, 10.17, 7.78], [0.16, 1.29, 5.11], [1.61, 3.37, 8.02], [2.41, 5.81, 5.12], [10.62, 10.16, 8.0], [6.92, 3.53, 5.17], [6.13, 1.14, 8.01], [9.19, 8.08, 5.07], [4.68, 10.36, 5.1], [8.42, 5.64, 7.96], [3.89, 7.92, 7.97], [0.39, 6.26, 8.45], [7.16, 8.47, 8.45], [7.7, 11.06, 4.63], [5.44, 6.58, 4.7], [4.9, 3.96, 8.48], [9.38, 1.75, 8.48], [3.17, 2.01, 4.62], [9.97, 4.31, 4.66], [0.95, 8.82, 4.65], [2.7, 10.75, 8.49], [7.09, 8.51, 3.11], [4.88, 3.93, 3.22], [2.66, 10.88, 3.13], [7.69, 11.11, 9.96], [0.94, 8.76, 9.91], [3.19, 1.95, 9.92], [9.38, 1.76, 3.22], [0.4, 6.36, 3.12], [5.35, 6.5, 9.82], [10.03, 4.33, 9.98], [10.55, 10.24, 2.84], [0.2, 1.19, 10.28], [3.86, 7.97, 2.72], [2.44, 5.72, 10.22], [1.63, 3.39, 2.76], [8.34, 5.65, 2.78], [4.73, 10.3, 10.48], [6.98, 3.57, 10.34], [6.05, 1.21, 2.68], [9.26, 8.09, 10.39], [2.8, 5.63, 2.52], [10.27, 10.38, 10.6], [7.3, 3.41, 2.55], [5.72, 1.33, 10.68], [3.51, 8.03, 10.63], [9.43, 7.91, 2.41], [5.09, 10.18, 2.45], [0.43, 1.15, 2.48], [1.31, 3.46, 10.69], [8.03, 5.85, 10.52], [1.54, 8.56, 2.07], [11.07, 6.58, 11.17], [10.6, 4.03, 2.08], [8.15, 10.91, 1.97], [2.1, 10.88, 11.17], [3.76, 1.81, 1.82], [5.91, 6.16, 2.23], [4.33, 4.22, 11.21], [8.85, 2.02, 11.15], [6.73, 8.85, 11.0], [6.1, 0.92, 13.17], [7.48, 8.68, 0.11], [8.96, 2.18, 0.5], [4.68, 4.48, 0.23], [10.05, 10.05, 0.37], [11.09, 6.46, 0.53], [5.88, 6.78, 12.33], [3.4, 1.96, 12.73], [1.49, 8.5, 12.76], [1.36, 3.86, 13.87], [2.85, 10.41, 13.87], [4.49, 10.74, 0.09], [2.36, 5.9, 12.71], [3.61, 8.15, 0.11], [7.09, 3.38, 12.94], [1.58, 8.39, 15.26], [8.59, 6.1, 0.16], [7.4, 10.85, 23.38], [5.19, 9.78, 13.16], [9.79, 8.88, 20.12], [9.0, 5.13, 19.94], [8.53, 6.86, 17.63], [10.06, 1.19, 18.2], [2.88, 2.88, 14.15], [4.46, 5.14, 15.18], [10.02, 5.99, 23.28], [6.37, 0.33, 14.8], [1.65, 0.9, 16.49], [3.03, 3.88, 20.22], [2.04, 10.22, 20.73], [4.2, 9.92, 14.98], [0.07, 3.2, 20.39], [7.24, 2.49, 23.36], [0.27, 8.09, 22.39], [7.9, 2.71, 14.33], [8.81, 9.56, 23.39], [10.93, 2.95, 13.92], [8.87, 7.68, 21.13], [1.64, 1.1, 19.15], [1.19, 9.88, 14.16], [9.34, 3.97, 16.64], [10.14, 7.33, 14.7], [3.57, 8.53, 22.79], [6.27, 6.45, 20.33], [2.2, 8.61, 16.92], [6.3, 10.27, 22.09], [6.24, 3.38, 20.45], [8.56, 1.98, 20.62], [6.09, 8.11, 16.97], [5.61, 7.76, 13.87], [1.78, 2.98, 22.89], [3.63, 0.15, 23.1], [10.21, 10.56, 20.64], [5.91, 4.84, 17.89], [0.21, 5.84, 18.57], [0.26, 10.65, 23.79], [2.91, 5.64, 17.45], [2.1, 7.13, 14.02], [4.33, 10.97, 17.46], [4.98, 9.21, 19.58], [4.42, 1.08, 20.43], [7.66, 5.71, 14.71], [2.12, 5.89, 22.63], [6.87, 0.11, 19.44], [8.17, 10.26, 16.92], [0.97, 4.94, 15.37], [10.97, 9.93, 16.56], [10.14, 2.47, 23.4], [6.56, 7.76, 23.1], [8.64, 9.47, 14.05], [0.04, 8.32, 19.28], [7.3, 1.98, 17.16], [6.02, 4.97, 23.39], [3.04, 7.23, 19.73], [3.09, 7.36, 17.74], [8.69, 2.06, 22.39], [0.77, 10.94, 15.6], [9.28, 5.98, 21.56], [2.76, 10.08, 22.4], [6.18, 3.52, 22.26], [5.24, 8.49, 15.46], [7.82, 8.59, 17.29], [0.82, 8.91, 23.82], [4.97, 7.47, 19.84], [2.5, 4.29, 21.92], [1.38, 3.4, 0.16], [10.0, 9.02, 15.37], [4.42, 4.86, 16.93], [2.75, 5.79, 15.33], [6.96, 1.81, 15.47], [7.09, 3.95, 0.04], [7.26, 0.29, 17.73], [0.32, 6.34, 14.43], [8.08, 3.7, 20.3], [2.72, 1.61, 23.39], [3.09, 5.34, 19.27], [8.39, 10.63, 12.67], [8.89, 6.57, 15.71], [2.74, 0.56, 20.5], [8.96, 5.06, 17.97], [6.62, 6.43, 17.41], [1.66, 2.85, 19.72], [8.07, 4.12, 15.39], [10.8, 4.74, 19.76], [10.4, 4.09, 12.63], [10.77, 3.84, 15.56], [5.91, 6.05, 14.78], [3.22, 9.91, 16.5], [4.98, 0.31, 21.95], [2.42, 5.82, 24.36], [1.16, 5.22, 17.2], [0.72, 9.15, 17.78], [10.28, 7.14, 18.23], [1.21, 6.99, 19.46], [6.77, 1.63, 20.35], [5.89, 6.67, 24.32], [5.32, 9.39, 17.89], [10.15, 2.11, 19.75], [10.0, 4.22, 23.77], [0.82, 8.92, 20.96], [0.46, 1.38, 17.73], [0.46, 6.34, 22.43], [7.36, 8.21, 13.81], [11.06, 10.3, 13.08], [8.74, 0.18, 19.99], [6.4, 9.98, 20.34], [3.2, 9.19, 19.81], [5.82, 4.94, 19.66], [5.27, 8.87, 22.54], [4.41, 3.77, 14.11], [9.64, 8.05, 13.1], [2.33, 2.1, 15.53], [5.03, 0.28, 18.99], [9.4, 1.94, 13.89], [3.8, 7.68, 13.39], [9.04, 2.31, 17.26], [6.42, 3.21, 17.89], [4.42, 2.83, 20.3], [3.02, 7.16, 21.79], [0.21, 2.76, 22.1], [5.05, 11.29, 15.77], [6.39, 6.25, 22.06], [1.82, 10.96, 0.53], [8.3, 5.68, 13.07], [10.26, 10.55, 22.39], [9.83, 7.97, 22.89], [2.79, 0.65, 17.83], [0.4, 1.62, 12.9], [7.71, 8.7, 22.03], [6.18, 1.59, 0.09], [11.11, 1.11, 24.21], [9.77, 10.85, 17.42], [7.75, 10.51, 15.23], [0.52, 11.15, 19.95], [7.95, 6.79, 19.71]]}, "run_times": ["r²SCAN relaxation (285 atoms): 126 s on 16 vCPUs (AMD EPYC).", "r²SCAN single point with a search for lower states in the DFT code (285 atoms): 285 s on 16 vCPUs (AMD EPYC).", "HSE06 relaxation (285 atoms): 463 s on 32 vCPUs (AMD EPYC).", "HSE06 single point with a search for lower states in the DFT code (285 atoms): 61 s on one H200.", "HISS single point with a search for lower states in the DFT code (285 atoms): 80 s on one H200.", "TASK single point with a search for lower states in the DFT code (285 atoms): 379 s on 16 vCPUs (AMD EPYC)."]}